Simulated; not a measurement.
{"formula": "Tl4TeO5", "space_group": "P-1", "property": "orbital make-up of the electronic states", "method": {"name": "r²SCAN, with Löwdin's projections of the states", "program": "our DFT code", "known_error": "In our tests on 61 crystals, our DFT code and VASP agreed within 0.05 eV on a centre and 1 point on a share nine times in ten, but another choice of orbitals often changes a share by 10 to 60% of itself, and typically moves a centre by 0.1 eV, or by 0.3 for an early metal's d and 0.7 for a metal's p."}, "notes": ["Our DFT code projects the states on free atoms' orbitals, made orthogonal by Löwdin's method, and our own script averages over energy, so counts and shares are approximate.", "A shell's centre is the mean energy of the middle 80% of its filled states, over all its element's atoms, and its marks are the means around their 10% and 90% points. Its count includes its share of the bonds, so a formally empty shell has one too.", "What a shell has below the lowest energy that is counted, as in the 2s bands of N, O and F, is left out, so its count can be short.", "Energies are from the valence-band top, and states are counted down to −12 eV, or −17 for Tl 6s and Te 5s. A shell may have gaps between its marks, so its centre is a mean and needn't be a level. Weight in a distant band can pull a mark far out, and the centre too.", "The shares of the highest filled and the lowest empty state are means over any states that are degenerate with them. Those within 0.3 eV can differ, since a flatter band nearby can outweigh that state.", "The rest of the states lies in shells that aren't named, such as most elements' outer s, or in no orbital, as between the atoms.", "These states are calculated without spin–orbit coupling, which would split Te 5p and Tl 6p.", "The remaining notes are on the crystal's structure and ground state.", "The gap in r²SCAN is typically 20 to 30% too narrow, by our tests."], "caution": "The crystal's structure or ground state is in some doubt; see the notes after the results.", "structure": {"cell": {"a": 6.133, "b": 7.589, "c": 8.805, "alpha": 101.97, "beta": 103.51, "gamma": 102.37}, "sites": [["Tl", "1a", 0, 0, 0], ["Tl", "1f", 0.5, 0, 0.5], ["Tl", "2i", -0.0183, 0.3555, 0.785], ["Tl", "2i", -0.0012, 0.8158, 0.6145], ["Tl", "2i", 0.5019, 0.2272, 0.9266], ["Te", "2i", 0.484, 0.5527, 0.6825], ["O", "2i", 0.2428, 0.6232, 0.7667], ["O", "2i", 0.3207, 0.2963, 0.6467], ["O", "2i", 0.3035, 0.5319, 0.448], ["O", "2i", 0.3185, 0.4531, 0.1143], ["O", "2i", 0.3502, 0.1953, 0.2849]], "relaxed_in": "r²SCAN", "starting_structure": "a calculated one from the Open Quantum Materials Database"}, "values": {"filled_shells": {"Tl 6s": {"electrons_per_atom": 1.6, "centre_eV": -3.7, "lower_mark_eV": -6.1, "upper_mark_eV": -0.5}, "Tl 6p": {"electrons_per_atom": 0.8, "centre_eV": -3.17, "lower_mark_eV": -6.4, "upper_mark_eV": -0.8}, "Te 5s": {"electrons_per_atom": 0.7, "centre_eV": -9.67, "lower_mark_eV": -10.7, "upper_mark_eV": -8.4}, "Te 5p": {"electrons_per_atom": 1.3, "centre_eV": -5.45, "lower_mark_eV": -6.6, "upper_mark_eV": -4.0}, "O 2p": {"electrons_per_atom": 4.9, "centre_eV": -2.65, "lower_mark_eV": -6.1, "upper_mark_eV": -0.7}}, "shares_within_0.3_eV_of_the_valence_band_top_percent": {"O 2p": 57, "Tl 6s": 34, "Tl 6p": 6, "the rest": 2}, "shares_within_0.3_eV_of_the_conduction_band_bottom_percent": {"Tl 6p": 74, "O 2p": 13, "Tl 6s": 6, "Te 5p": 1, "Te 5s": 1, "the rest": 5}, "shares_of_the_highest_filled_state_percent": {"O 2p": 58, "Tl 6s": 35, "Tl 6p": 4, "the rest": 2}, "shares_of_the_lowest_empty_state_percent": {"Tl 6p": 73, "O 2p": 15, "Tl 6s": 4, "Te 5s": 2, "Te 5p": 1, "the rest": 6}}, "ground_state": {"method": "r²SCAN", "program": "our DFT code", "energy_above_hull_meV_per_atom": 34, "magnetic_order": "none"}, "notes_on_the_results": {"notes": ["The remaining notes are on the crystal's structure and ground state.", "The crystal's relaxation moved far from the starting structure.", "Another structure of this formula, one from our own calculations in space group I4/m, lies 27 meV per atom below the crystal."]}, "run_times": {"this_property": ["Our DFT code, r²SCAN single point with density of states (20 atoms, 60 k-points, 560-point k-mesh for the density of states): 1.8 min on 16 vCPUs (Intel Xeon)."]}}